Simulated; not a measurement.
{"formula": "CrNi2Ir", "space_group": "P4/mmm", "property": "magnetic moments under pressure", "method": {"name": "r²SCAN, from cells of slightly less and more volume with the shape and atoms relaxed, at 0 K", "program": "dft", "known_error": "In our tests of r²SCAN on three strongly magnetic metals, the net moment's fall with pressure was within 12% of the measured one in two of them, but three times too small in YFe₂, and in 29 crystals whose d ln m/d ln V was 1 or more, another meta-GGA found no magnetic order in half, and typically differed by a factor of two in the rest."}, "notes": ["The values leave out spin–orbit coupling.", "The remaining notes are on the crystal's structure and ground state.", "r²SCAN puts the magnetic metals Cr, Fe and Co too low in energy beside many of their compounds, so one that has been made can seem unstable, most of all where that element is among its competing phases.", "r²SCAN can give a metal moments that are too large, or that the real one lacks, and can choose the wrong order."], "structure": {"cell": {"a": 3.624, "c": 3.647}, "sites": [["Cr", "1a", 0, 0, 0], ["Ni", "2e", 0, 0.5, 0.5], ["Ir", "1c", 0.5, 0.5, 0]], "relaxed_in": "r²SCAN", "starting_structure": "a calculated one from the Alexandria database"}, "values": {"log_moment_slope_with_log_volume": 2.79, "hydrostatic_bulk_modulus_GPa": 223}, "ground_state": {"method": "r²SCAN", "program": "dft", "energy_above_hull_meV_per_atom": 51, "magnetic_order": "ferrimagnetic"}, "notes_on_the_results": {"notes": ["With 2% less and more volume (steps of 0.02 in ln V), and the shape and atoms relaxed, in the same magnetic order, the pressure changes by +4.71 and −4.23 GPa, which is a bulk modulus of 223 GPa. Each 1% of volume changes a by 0.34% and c by 0.32%.", "The integral of the spin density's size, which is 0.95 μB per atom, changes by −5.62% when squeezed and by +5.53% when stretched, so d ln m/d ln V is 2.79. The net moment changes by +0.018 and −0.016 μB per formula unit."]}, "run_times": {"this_property": ["r²SCAN relaxation in a fixed cell, 7 runs (4 atoms, 4,212 k-points, spin-polarised, 1 step): 12 to 43 s each on 16 vCPUs (Intel Xeon), summing to 2.4 min."]}}